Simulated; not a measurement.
{"formula": "KSnAs", "space_group": "P6_3mc", "property": "phonon spectrum", "method": {"name": "harmonic phonons by finite displacements in r²SCAN+rVV10", "program": "The DFT code for the forces and phonopy 4.13 for the interpolation, with our own scripts for the force constants and sums", "known_error": "In our tests of r²SCAN on insulators without moments, the highest optical frequency at Γ, without any longitudinal shift, was typically 1.3% from the measured one (91 crystals) and the entropy at 298 K 1.2% (62), with nine in ten within about 6 and 4%, but one soft polar mode was 30% too low."}, "notes": ["The force constants are from frozen waves at 4 distinct wavevectors, on a superlattice that is at least 8 Å across.", "The LO–TO splitting is from Born charges and ε∞ found by perturbation theory with r²SCAN.", "On a superlattice under 10 Å across the displacements may be off by 5% or more, since it has few of the long waves on which they rest.", "The sums over the modes are given whether or not the crystal survives to each temperature, and leave out anharmonicity and thermal expansion.", "An instability between the calculated wavevectors could be missed, as could a weak one to a uniform strain.", "The Debye temperature is that of a Debye spectrum with the same mean frequency, and can lie far from the usual one, which rests on the sound waves.", "The dispersion's lines are in the reciprocal axes of the conventional cell, and run from Γ up to the wave that doubles the primitive cell. A point with * is interpolated, which is least sure for the lowest branches, and can make a real mode imaginary. At ζ = 0 the longitudinal modes have their shift for that direction. On a superlattice under 10 Å across, a low mode with * can be off by half or more, as one was in our test of HfVGe.", "The values leave out spin–orbit coupling."], "caution": "The crystal's structure or ground state is in some doubt; see the notes after the results.", "values": {"has_imaginary_modes": false, "highest_frequency_cm-1": 223, "optical_frequencies_at_gamma_cm-1": [39, 39, 62, 89, 89, 98, 98, 135, 140, 187, 187, 188, 188, 217, 223], "frequencies_at_zone_boundary_cm-1": {"A": [26, 26, 26, 26, 41, 41, 94, 94, 94, 94, 150, 150, 188, 188, 188, 188, 221, 221], "M": [46, 58, 62, 67, 75, 88, 96, 108, 116, 127, 136, 140, 179, 182, 185, 187, 204, 206], "L": [54, 54, 59, 59, 88, 88, 103, 103, 117, 117, 141, 141, 181, 181, 185, 185, 206, 206]}, "dispersion_cm-1": {"(ζ, 0, 0)": {"ζ = 0": [0, 0, 0, 39, 39, 62, 89, 89, 98, 101, 135, 140, 187, 188, 188, 203, 217, 223], "ζ = 1/8*": [18, 23, 40, 43, 50, 52, 90, 100, 102, 105, 132, 133, 186, 187, 193, 203, 214, 217], "ζ = 1/4*": [34, 41, 47, 52, 64, 75, 92, 103, 111, 120, 126, 131, 184, 185, 195, 198, 207, 211], "ζ = 3/8*": [43, 49, 59, 61, 73, 91, 95, 107, 111, 126, 132, 138, 181, 183, 188, 190, 204, 208], "ζ = 1/2": [46, 58, 62, 67, 75, 88, 96, 108, 116, 127, 136, 140, 179, 182, 185, 187, 204, 206]}, "(ζ, ζ, 0)": {"ζ = 0": [0, 0, 0, 39, 39, 62, 89, 89, 98, 101, 135, 140, 187, 188, 188, 203, 217, 223], "ζ = 1/6*": [39, 48, 51, 61, 63, 73, 100, 105, 116, 121, 124, 130, 184, 184, 195, 199, 205, 206], "ζ = 1/4*": [38, 59, 70, 74, 78, 79, 109, 112, 117, 123, 131, 133, 183, 185, 190, 193, 198, 198], "ζ = 1/3*": [47, 47, 69, 86, 86, 86, 114, 114, 114, 129, 129, 133, 186, 186, 189, 189, 191, 195], "ζ = 1/2": [46, 58, 62, 67, 75, 88, 96, 108, 116, 127, 136, 140, 179, 182, 185, 187, 204, 206]}, "(0, 0, ζ)": {"ζ = 0": [0, 0, 0, 39, 39, 62, 89, 89, 98, 98, 140, 159, 187, 187, 188, 188, 219, 223], "ζ = 1/8*": [7, 7, 11, 38, 38, 60, 90, 90, 98, 98, 141, 158, 187, 187, 188, 188, 219, 222], "ζ = 1/4*": [14, 14, 21, 36, 36, 56, 91, 91, 97, 97, 143, 156, 188, 188, 188, 188, 219, 222], "ζ = 3/8*": [20, 20, 31, 32, 32, 49, 92, 92, 96, 96, 146, 153, 188, 188, 188, 188, 220, 222], "ζ = 1/2": [26, 26, 26, 26, 41, 41, 94, 94, 94, 94, 150, 150, 188, 188, 188, 188, 221, 221]}}, "density_of_states": {"bin_width_cm-1": 20, "percent_of_modes": [0, 4, 14, 11, 8, 14, 15, 0, 0, 24, 9, 0]}, "mean_frequency_cm-1": 123, "mean_frequency_by_element_cm-1": {"K": 112, "Sn": 110, "As": 148}, "debye_temperature_of_the_mean_frequency_K": 237, "widest_gap_cm-1": 20, "branch_groups": [{"branches": 12, "range_cm-1": [0, 159], "kinetic_energy_percent": {"K": 48, "Sn": 34, "As": 18}}, {"branches": 6, "range_cm-1": [179, 223], "kinetic_energy_percent": {"As": 65, "Sn": 32}}], "zero_point_energy_meV_per_atom": 22.9, "vibrational_free_energy_meV_per_atom": {"50 K": 22, "100 K": 15, "200 K": -11, "298 K": -49, "600 K": -209, "1000 K": -480}, "vibrational_entropy_J_per_K_mol_atoms": {"50 K": 6.9, "100 K": 17.3, "200 K": 32.1, "298 K": 41.6, "600 K": 58.7, "1000 K": 71.4}, "isochoric_heat_capacity_J_per_K_mol_atoms": {"50 K": 11.0, "100 K": 18.9, "200 K": 23.1, "298 K": 24.1, "600 K": 24.7, "1000 K": 24.9}, "isochoric_specific_heat_at_298_K_J_per_g_K": 0.31, "mean_on_site_force_constant_N_per_m": {"K": 31, "Sn": 112, "As": 115}, "rms_displacement_along_one_axis_at_298_K_Å": {"K": 0.151, "Sn": 0.122, "As": 0.123}, "rms_displacement_along_one_axis_at_0_K_Å": {"K": 0.066, "Sn": 0.043, "As": 0.047}, "rms_displacement_by_axis_at_298_K_Å": {"K": {"c": 0.149, "perpendicular to c": 0.152}, "Sn": {"c": 0.117, "perpendicular to c": 0.125}, "As": {"c": 0.136, "perpendicular to c": 0.116}}}, "structure": {"cell": {"a": 4.115, "c": 12.682}, "sites": [["K", "2b", "1/3", "2/3", 0], ["Sn", "2a", 0, 0, 0.2181], ["As", "2b", "1/3", "2/3", 0.3221]], "relaxed_in": "r²SCAN+rVV10", "starting_structure": "a measured one from the Crystallography Open Database"}, "ground_state": {"method": "r²SCAN+rVV10", "program": "dft", "energy_above_hull_meV_per_atom": 0, "magnetic_order": "none"}, "notes_on_the_results": {"notes": ["The optical frequencies at Γ are without the shift of the longitudinal modes, which takes none above the highest.", "The zone's boundary is listed only where a wave doubles the cell. The softest mode there has 55% of its kinetic energy on Sn, 33% on As and 12% on K, and moves the atoms mostly perpendicular to c.", "The remaining notes are on the crystal's structure and ground state.", "At its size, the gap in r²SCAN+rVV10 is typically 20 to 40% too narrow, by our tests, and can be under half the real one."]}, "run_times": {"this_property": ["r²SCAN+rVV10 single point (6 atoms, 400 k-points): 18 s on 4 vCPUs (AMD EPYC).", "r²SCAN+rVV10 single point, 22 runs: from 15 s (6 atoms, 400 k-points) to 43 s (12 atoms, 200 k-points) on 16 vCPUs (AMD EPYC), summing to 9.8 min.", "r²SCAN DFPT permittivity and Born charges with their ground state (6 atoms, 243 k-points, further k-points of its own for the field's response): 57 s on 16 vCPUs (AMD EPYC).", "phonopy, phonon spectrum and thermal properties from given force constants (6 atoms): 1 s on 4 vCPUs (Intel Xeon).", "phonopy, phonon density of states from given force constants (6 atoms): 1 s on 4 vCPUs (Intel Xeon).", "phonopy, phonon dispersion from given force constants (6 atoms): 1 s on 4 vCPUs (Intel Xeon).", "Together these used 2.9 vCPU-hours."]}}